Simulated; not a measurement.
{"material": "amorphous SiO₂/largely crystalline HfO₂ with an oxide layer of 50% Al and 50% Lu", "family": "dipole layers between amorphous silica and largely crystalline hafnia", "design": {"dopant": "Al", "codopant": "Lu", "share": 50}, "added_cations_1e14_per_cm2": {"Al": 3.63, "Lu": 3.63}, "method": "Learned potentials made this structure. NEP89 quenched the two films, and PET-MAD relaxed them, and then, with every mass set to 25 u, melted the middle of the stack at 5000 K, held it at 3200 K for 4.5 ps, cooled it to 1400 K in 9 ps and then to 100 K, and relaxed it. r²SCAN at 500 eV (PAW, Γ point, dipole correction) then relaxed it for up to 12 steps, towards 0.12 eV/Å. Atoms tagged 0 stayed where the potentials put them, and those tagged 2 moved as one body. The undoped stacks' and crystalline oxides' values were calculated beforehand in the DFT code, with the same PAW files. A threshold shift is the vacuum step of a blank, which is the same stack with a layer of HfO₂, less this stack's.", "check_against_measurements": "This method missed its check: for six elements, differences between mean shifts were 0.32 V off, where 0.25 was allowed and predicting no change gives 0.44. That supports a large change's direction, and not its size. The other quantities are unchecked. Measured with Al alone, in other stacks: +40 mV for each 10¹⁴/cm² (Suarez-Segovia et al., IEEE Electron Device Letters), and +0.12 V for 0.56 nm of its oxide (Zheng et al., IEEE Transactions on Electron Devices, 2022). No measured shift was compared for Lu.", "limits": "There is no silicon channel, gate metal or fixed charge, and the layer was put at the interface by hand. The potentials have no explicit long-range electrostatics. PET-MAD's energies favour large dipoles more than r²SCAN's do, so it probably exaggerates differences between layers. The slab's free faces can set its gap. The melt's height is fixed by an assumed volume for each oxide, which the added thickness mostly repeats.", "note": "This is one small glass. Its step scatters from glass to glass by 0.6 to 1.2 V, depending on the layer, so only the mean of many is a prediction. A state's shares are as the DFT code divides it among the atoms, and another division would give other shares.", "zero_of_the_shifts": "The blank only adds HfO₂ to HfO₂, which should shift nothing, yet its vacuum step lies 0.26 ± 0.05 V from that of the stack with no layer, for an unknown cause. So the zero of these shifts is unsure by about that much, and those from the blank were mostly more negative than the measured ones. This layer's mean shift is negative from the blank and positive from the stack with no layer, so the calculation doesn't show which way it moves a threshold.", "threshold_shift_of_all_cells_V": {"mean": -0.135, "standard_error": 0.084, "cells": 128, "mean_from_the_stack_with_no_layer": 0.13}, "r2SCAN": {"vacuum_step_hafnia_less_silica_eV": -2.542, "slab_gap_eV": 3.727, "highest_filled_state_shares": {"O": 0.92, "Si": 0.04, "Hf": 0.0, "Lu": 0.04, "Al": 0.0}, "lowest_empty_state_shares": {"O": 0.39, "Si": 0.0, "Hf": 0.61, "Lu": 0.0, "Al": 0.0}, "threshold_shift_V": 1.313, "largest_force_left_eV_per_angstrom": 1.059, "dopants": {"Al": {"effective_coordination_number": 4.06, "oxygen_bond_angstrom": 1.783, "share_of_its_oxygens_on_Si": 0.33, "share_of_its_oxygens_on_Hf": 0.6}, "Lu": {"effective_coordination_number": 5.19, "oxygen_bond_angstrom": 2.217, "share_of_its_oxygens_on_Si": 0.59, "share_of_its_oxygens_on_Hf": 0.41}}, "Si_O_Si_bridges": 41, "oxygens_on_one_Si": 14, "O_O_bonds": 0}, "structure_from_the_learned_potentials": {"cell_angstrom": [10.5, 10.5, 29.0], "elements": "O Si O O Si Si O O O O O Si O Si O Si O O Si O O O O Si Si O Si O Si O Si O O O Si Si O O Si O O O Si O Si O Si Si Si O O O Si Si O O O Si O O O O O O O Si O O O O O O O O O Hf Hf O O O O O O O O Hf O O O O O O O Hf O O O O O O Hf Hf O O O O Hf O Hf Hf O O O Hf Hf O O O O Hf O O O Hf O Hf O O O Hf Hf Hf O Hf O Hf O Hf Hf Hf Hf O O Hf O Lu O O Al Al O O Lu O Lu Lu O O O O O O Al Al", "tags": "10000011001001100010110110111100101010111001000100110000111000100000101021221112222212211222121221111221111112211112122111212222222222111122111111111111111111111111", "positions_angstrom": [[8.406, 9.448, 9.902], [5.124, 1.172, 6.45], [5.323, 3.706, 8.788], [8.865, 1.651, 6.152], [7.66, 2.62, 6.671], [10.136, 1.412, 7.122], [10.05, 1.535, 10.83], [1.567, 9.648, 10.571], [8.237, 4.099, 6.419], [4.528, 6.225, 8.794], [10.408, 1.565, 13.742], [8.641, 9.618, 8.279], [7.549, 8.554, 5.428], [3.688, 2.308, 13.304], [2.904, 2.855, 12.028], [0.167, 6.698, 8.814], [8.772, 8.165, 7.577], [3.753, 8.69, 9.254], [2.847, 9.984, 9.683], [9.89, 0.076, 8.001], [8.839, 3.796, 10.294], [3.866, 0.393, 10.59], [0.75, 8.021, 8.017], [8.412, 4.083, 11.878], [1.107, 2.263, 14.626], [2.434, 0.303, 8.313], [7.158, 8.793, 10.877], [7.955, 7.99, 12.005], [2.225, 4.113, 11.24], [3.337, 4.485, 10.174], [5.025, 7.752, 8.838], [9.002, 6.321, 5.609], [6.089, 1.792, 10.512], [10.246, 2.674, 8.151], [9.401, 1.374, 12.361], [6.013, 2.256, 8.984], [0.932, 3.895, 14.638], [3.163, 4.462, 7.39], [10.122, 2.894, 9.846], [2.063, 5.252, 12.36], [6.19, 9.914, 11.546], [3.552, 1.296, 6.069], [1.809, 5.321, 7.088], [2.533, 1.613, 14.193], [9.44, 5.14, 6.637], [1.423, 5.681, 8.641], [2.34, 0.419, 6.703], [0.601, 7.783, 15.052], [8.935, 7.883, 5.969], [7.305, 10.165, 7.555], [10.471, 0.183, 17.802], [8.979, 10.353, 12.529], [4.047, 4.688, 8.782], [1.264, 8.144, 6.468], [5.156, 1.198, 8.087], [0.493, 4.634, 6.368], [6.248, 7.914, 9.887], [5.232, 0.703, 11.362], [8.31, 2.539, 12.516], [9.471, 5.82, 8.115], [0.996, 1.225, 6.298], [10.416, 8.448, 5.564], [7.046, 4.816, 12.261], [2.024, 6.709, 6.222], [6.22, 2.295, 5.959], [6.49, 9.203, 6.507], [7.465, 2.416, 8.275], [5.609, 8.139, 7.362], [10.289, 7.18, 10.273], [2.268, 9.375, 6.181], [0.956, 3.611, 10.394], [5.518, 10.246, 5.772], [4.468, 4.938, 23.522], [3.259, 4.732, 19.279], [6.952, 10.187, 21.755], [8.427, 3.187, 23.142], [9.656, 6.559, 19.41], [5.626, 6.6, 17.854], [3.661, 2.594, 17.403], [1.702, 3.184, 21.756], [4.47, 8.436, 23.519], [6.949, 3.188, 21.759], [9.675, 3.196, 21.554], [4.47, 1.437, 23.519], [3.06, 4.96, 16.289], [5.837, 4.938, 22.049], [4.428, 10.189, 21.562], [6.101, 4.111, 16.131], [8.584, 3.908, 17.619], [1.702, 6.684, 21.758], [2.028, 1.432, 23.569], [9.722, 1.439, 23.508], [8.125, 9.313, 15.838], [0.589, 4.934, 22.041], [0.159, 8.469, 19.644], [7.282, 8.438, 23.57], [2.027, 4.932, 23.571], [0.41, 1.497, 19.889], [3.107, 1.472, 19.584], [8.407, 1.616, 19.391], [1.653, 1.393, 18.106], [0.592, 8.433, 22.039], [4.424, 6.689, 21.564], [5.65, 4.973, 19.934], [8.115, 6.919, 18.133], [0.43, 4.99, 19.908], [6.9, 1.027, 18.134], [6.184, 3.046, 18.356], [6.952, 8.225, 17.097], [0.592, 1.433, 22.038], [7.283, 1.436, 23.569], [5.153, 8.424, 19.927], [4.587, 6.183, 13.815], [9.515, 10.369, 19.47], [4.422, 3.014, 19.374], [2.028, 8.435, 23.57], [5.512, 10.008, 17.706], [6.951, 6.687, 21.76], [1.705, 10.185, 21.753], [1.833, 5.109, 17.948], [8.429, 4.23, 14.891], [2.438, 9.841, 18.376], [9.721, 4.94, 23.515], [9.652, 3.31, 19.353], [9.722, 8.436, 23.51], [8.428, 6.685, 23.143], [4.422, 3.192, 21.564], [9.675, 6.688, 21.554], [7.28, 4.937, 23.572], [3.173, 3.183, 23.148], [8.429, 10.186, 23.14], [5.84, 1.436, 22.048], [9.678, 10.188, 21.554], [3.175, 10.183, 23.145], [2.693, 7.151, 18.501], [6.972, 5.024, 18.351], [5.603, 1.188, 19.863], [4.372, 6.604, 19.42], [3.174, 6.683, 23.148], [5.84, 8.438, 22.047], [4.244, 10.16, 19.352], [7.842, 1.552, 16.408], [8.376, 4.95, 19.826], [2.879, 5.534, 14.154], [9.976, 6.577, 14.846], [10.269, 8.98, 11.279], [4.212, 3.495, 14.339], [9.669, 4.841, 12.564], [4.328, 3.666, 16.158], [9.926, 4.857, 14.258], [0.678, 8.647, 16.444], [2.03, 7.208, 14.693], [8.345, 8.123, 14.063], [7.905, 9.681, 18.532], [6.396, 5.287, 14.19], [9.873, 0.023, 15.732], [10.438, 8.917, 14.071], [4.878, 1.326, 12.838], [0.942, 1.576, 16.077], [6.957, 7.104, 15.347], [0.834, 3.32, 18.073], [0.407, 6.523, 17.839], [7.787, 3.281, 16.159], [1.382, 8.331, 18.097]]}, "structure_after_r2SCAN": {"cell_angstrom": [10.5, 10.5, 29.0], "elements": "O Si O O Si Si O O O O O Si O Si O Si O O Si O O O O Si Si O Si O Si O Si O O O Si Si O O Si O O O Si O Si O Si Si Si O O O Si Si O O O Si O O O O O O O Si O O O O O O O O O Hf Hf O O O O O O O O Hf O O O O O O O Hf O O O O O O Hf Hf O O O O Hf O Hf Hf O O O Hf Hf O O O O Hf O O O Hf O Hf O O O Hf Hf Hf O Hf O Hf O Hf Hf Hf Hf O O Hf O Lu O O Al Al O O Lu O Lu Lu O O O O O O Al Al", "tags": "10000011001001100010110110111100101010111001000100110000111000100000101021221112222212211222121221111221111112211112122111212222222222111122111111111111111111111111", "positions_angstrom": [[8.453, 9.454, 9.896], [5.124, 1.172, 6.45], [5.323, 3.706, 8.788], [8.865, 1.651, 6.152], [7.66, 2.62, 6.671], [10.136, 1.412, 7.122], [9.891, 1.467, 10.657], [1.558, 9.648, 10.587], [8.237, 4.099, 6.419], [4.528, 6.225, 8.794], [10.656, 1.945, 13.224], [8.641, 9.618, 8.279], [7.549, 8.554, 5.428], [3.78, 2.088, 13.092], [3.181, 2.525, 11.697], [0.167, 6.698, 8.814], [8.772, 8.165, 7.577], [3.753, 8.69, 9.254], [2.83, 9.962, 9.673], [9.89, 0.076, 8.001], [9.024, 3.914, 10.211], [3.917, 0.299, 10.554], [0.75, 8.021, 8.017], [8.636, 4.157, 11.779], [1.138, 1.99, 14.483], [2.434, 0.303, 8.313], [7.223, 8.736, 10.795], [8.098, 8.029, 11.91], [2.341, 3.816, 11.17], [3.354, 4.568, 10.216], [5.025, 7.752, 8.838], [9.002, 6.321, 5.609], [6.08, 1.787, 10.512], [10.246, 2.674, 8.151], [9.432, 1.479, 12.231], [6.013, 2.256, 8.984], [0.918, 3.524, 15.04], [3.163, 4.462, 7.39], [10.169, 2.842, 9.781], [2.09, 4.641, 12.522], [6.304, 9.87, 11.455], [3.552, 1.296, 6.069], [1.809, 5.321, 7.088], [2.636, 1.562, 14.078], [9.44, 5.14, 6.637], [1.423, 5.681, 8.641], [2.34, 0.419, 6.703], [0.613, 7.365, 14.766], [8.935, 7.883, 5.969], [7.305, 10.165, 7.555], [10.173, -0.405, 17.307], [9.131, 10.522, 12.808], [4.047, 4.688, 8.782], [1.264, 8.144, 6.468], [5.156, 1.198, 8.087], [0.493, 4.634, 6.368], [6.285, 7.848, 9.855], [5.292, 0.59, 11.287], [8.269, 2.607, 12.299], [9.471, 5.82, 8.115], [0.996, 1.225, 6.298], [10.416, 8.448, 5.564], [7.422, 5.108, 12.228], [2.024, 6.709, 6.222], [6.22, 2.295, 5.959], [6.49, 9.203, 6.507], [7.465, 2.416, 8.275], [5.609, 8.139, 7.362], [10.325, 7.161, 10.292], [2.268, 9.375, 6.181], [1.092, 3.331, 10.318], [5.518, 10.246, 5.772], [4.318, 4.144, 23.086], [3.104, 3.984, 18.846], [6.803, 9.393, 21.319], [8.278, 2.394, 22.706], [9.565, 5.747, 18.979], [5.53, 5.868, 17.481], [3.58, 2.123, 16.928], [1.553, 2.39, 21.32], [4.32, 7.642, 23.083], [6.8, 2.394, 21.323], [9.525, 2.402, 21.118], [4.321, 0.643, 23.083], [3.236, 4.587, 15.968], [5.688, 4.144, 21.613], [4.278, 9.395, 21.126], [6.16, 3.511, 15.895], [8.538, 3.104, 17.277], [1.553, 5.89, 21.322], [1.878, 0.638, 23.133], [9.573, 0.646, 23.072], [7.971, 8.489, 15.365], [0.439, 4.141, 21.605], [0.034, 7.687, 19.221], [7.132, 7.645, 23.134], [1.877, 4.138, 23.135], [0.284, 0.666, 19.471], [2.989, 0.73, 19.01], [8.257, 0.819, 19.012], [1.432, 0.565, 17.618], [0.442, 7.639, 21.603], [4.274, 5.896, 21.128], [5.514, 4.192, 19.501], [8.021, 6.15, 17.769], [0.31, 4.178, 19.493], [6.768, 0.301, 17.729], [6.091, 2.262, 17.977], [6.847, 7.484, 16.739], [0.443, 0.64, 21.602], [7.133, 0.642, 23.133], [5.03, 7.657, 19.503], [4.764, 5.926, 13.451], [9.382, 9.579, 19.003], [4.281, 2.273, 18.908], [1.878, 7.642, 23.134], [5.364, 9.299, 17.285], [6.802, 5.893, 21.324], [1.555, 9.391, 21.317], [1.737, 4.292, 17.421], [8.472, 3.69, 14.663], [2.262, 9.069, 18.034], [9.571, 4.146, 23.079], [9.554, 2.501, 18.956], [9.573, 7.642, 23.074], [8.279, 5.892, 22.707], [4.273, 2.399, 21.128], [9.526, 5.894, 21.118], [7.131, 4.143, 23.136], [3.023, 2.389, 22.712], [8.279, 9.392, 22.704], [5.69, 0.643, 21.612], [9.529, 9.394, 21.118], [3.025, 9.39, 22.709], [2.585, 6.405, 18.097], [6.873, 4.285, 17.958], [5.455, 0.414, 19.438], [4.232, 5.829, 18.992], [3.025, 5.889, 22.712], [5.691, 7.644, 21.611], [4.103, 9.394, 18.92], [7.711, 0.86, 15.929], [8.265, 4.16, 19.436], [3.086, 5.396, 14.022], [10.115, 6.056, 14.767], [10.276, 8.918, 11.39], [4.399, 3.289, 14.024], [9.92, 4.677, 12.56], [4.376, 3.218, 15.834], [10.031, 4.365, 14.261], [0.595, 8.052, 16.197], [2.117, 7.044, 14.34], [8.347, 7.04, 13.775], [7.751, 8.919, 18.105], [6.336, 4.653, 13.898], [9.392, -0.46, 15.111], [10.33, 8.361, 13.707], [4.972, 1.054, 12.827], [0.781, 0.853, 15.552], [6.91, 6.244, 15.142], [0.756, 2.501, 17.702], [0.331, 5.715, 17.422], [7.771, 2.611, 15.787], [1.268, 7.544, 17.742]]}, "run_times": ["melt and quench of 2 cells with the learned potential PET-MAD, 64 runs (164 atoms): 1,995 to 9,779 s each on 4 vCPUs (AMD EPYC, Intel Xeon).", "r²SCAN relaxation, 128 runs (164 atoms): 112 to 1,323 s each on 16 vCPUs (AMD EPYC, Intel Xeon).", "HSE06 single point, 4 runs (164 atoms): 465 to 847 s each on 16 vCPUs (AMD EPYC, Intel Xeon)."]}